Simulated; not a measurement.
{"formula": "Ni2AuAl", "space_group": "Pmmn", "property": "relaxed structure and formation energy", "method": {"name": "r²SCAN", "program": "our DFT code", "known_error": "On alloys and other crystals with few anions or none in our tests, it missed measured formation enthalpies by 0.05 eV per atom and volumes by 1.5% on average. Its competing phases and elements may have used any of our builds. Put on one zero, their energies agreed within 0.13 meV per atom in nine of ten, but about one magnetic run in fifty ended in another state."}, "notes": ["A learned potential took the relaxation's first steps, and DFT finished it. No distortion of lower symmetry was looked for, except any that an order of spins or orbitals brings, so the crystal may be unstable against one.", "The values with spin–orbit coupling rest on a further run, with no atom moved. All the others leave it out. In our tests on six compounds, our DFT code and VASP differed by 0.01 eV per atom on average in the coupling's effect on the formation energy.", "The hull is built from a list of measured and predicted phases of these elements, in the same method. Most of those were relaxed by a learned potential and then loosely by DFT, which in a few left the potential's cell as it was.", "In our tests the cohesive energies of 22 transition metals missed by 0.4 eV per atom on average, and a compound carries its elements' errors in proportion.", "The states at the Fermi level are averaged over about 0.1 eV.", "The formation energy is relative to ferromagnetic fcc Ni, fcc Au and fcc Al.", "Our list of phases has no other structure of this formula, so none was compared."], "structure": {"origin_choice": 2, "cell": {"a": 4.233, "b": 5.354, "c": 4.519}, "sites": [["Ni", "4e", 0.25, 0.5025, 0.1682], ["Au", "2a", 0.25, 0.25, 0.6731], ["Al", "2b", 0.25, 0.75, 0.697]], "relaxed_in": "r²SCAN", "before_relaxation": {"source": "a calculated one from the Alexandria database", "space_group": "Pmmn", "origin_choice": 2, "cell": {"a": 4.282, "b": 5.411, "c": 4.576}, "sites": [["Ni", "4e", 0.25, 0.5021, 0.1664], ["Au", "2a", 0.25, 0.25, 0.6709], ["Al", "2b", 0.25, 0.75, 0.6965]]}}, "values": {"formation_energy_eV_per_atom": -0.314, "energy_above_hull_meV_per_atom": 72, "cohesive_energy_eV_per_atom": 4.39, "band_gap_eV": 0.0, "states_at_fermi_level_per_eV_per_atom": 0.41, "unenhanced_sommerfeld_coefficient_mJ_per_K2_per_mol_of_atoms": 0.98, "density_g_per_cm3": 11.07, "volume_Å3_per_atom": 12.8, "magnetic_order": "none", "formation_energy_with_spin_orbit_eV_per_atom": -0.333, "band_gap_with_spin_orbit_eV": 0.0, "states_at_fermi_level_with_spin_orbit_per_eV_per_atom": 0.42, "dimensions_of_bonding": 3, "is_polar": false, "nearest_neighbours_Å": {"Ni–Al": 2.51, "Ni–Au": 2.6}, "neighbours": {"Ni": "4 Al (1 at 2.51, 2 at 2.58 and 1 at 2.73 Å), 4 Au (2 at 2.60, 1 at 2.61 and 1 at 2.65 Å) and 4 Ni (2 at 2.61, 1 at 2.65 and 1 at 2.70 Å) [anticuboctahedron]", "Au": "8 Ni (4 at 2.60, 2 at 2.61 and 2 at 2.65 Å) and 4 Al (2 at 2.68 and 2 at 2.70 Å) [anticuboctahedron]", "Al": "8 Ni (2 at 2.51, 4 at 2.58 and 2 at 2.73 Å) and 4 Au (2 at 2.68 and 2 at 2.70 Å) [anticuboctahedron]"}, "shortest_distances_of_other_pairs_Å": {"Au–Au": 3.75, "Al–Al": 3.85}, "lowest_mixture_of_other_formulas": [{"formula": "Ni2Al", "space_group": "Pmma", "share_of_atoms": 0.75, "formation_energy_eV_per_atom": -0.515, "structure_is_by_analogy": true}, {"formula": "Au", "share_of_atoms": 0.25}], "energy_above_that_mixture_meV_per_atom": 72}, "notes_on_the_results": {"notes": ["No lower state came from starting with parallel or opposed spins."]}, "run_times": {"relaxation_and_ground_state": ["The learned potential PET-OMat, first guess at the structure, which DFT may not use (8 atoms): 7 s on 4 vCPUs (AMD EPYC).", "Our DFT code, r²SCAN single point, 9 runs (8 atoms): from 13 s (300 k-points, light settings) to 36 s (300 k-points, spin-polarised, light settings) on 4 vCPUs (Intel Xeon), summing to 3.9 min.", "Our DFT code, r²SCAN single point, 2 runs (16 atoms, 150 k-points, spin-polarised, light settings): 12 to 16 s each on 16 vCPUs (Intel Xeon).", "Our DFT code, r²SCAN relaxation (8 atoms, 360 k-points, 5 steps): 8 s on 16 vCPUs (Intel Xeon).", "Our DFT code, r²SCAN single point with band energies (8 atoms, 420 k-points, bands at 360 k-points): 10 s on 16 vCPUs (Intel Xeon).", "Our DFT code, r²SCAN single point with density of states (8 atoms, 216 k-points, 1,728-point k-mesh for the density of states): 13 s on 16 vCPUs (Intel Xeon).", "Our DFT code, r²SCAN+SOC single point with density of states (8 atoms, 216 k-points, 1,728-point k-mesh for the density of states): 30 s on 16 vCPUs (Intel Xeon).", "Together these used 40 vCPU-minutes."]}}